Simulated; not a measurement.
{"formula": "Sb3Te", "space_group": "Pmm2", "property": "relaxed structure and formation energy", "method": {"name": "r²SCAN+rVV10", "program": "dft"}, "notes": ["A learned potential took the relaxation's first steps, and DFT finished it. No distortion of lower symmetry was looked for, except any that an order of spins or orbitals brings, so the crystal may be unstable against one.", "The values with spin–orbit coupling rest on a further run, with no atom moved. All the others leave it out.", "The hull is built from a list of measured and predicted phases of these elements, in the same method. Most of those were relaxed by a learned potential and then loosely by DFT, which in a few left the potential's cell as it was.", "The states at the Fermi level are averaged over about 0.1 eV.", "A label such as Sb1 counts that element's sites, in the structure's order.", "The formation energy is relative to rhombohedral Sb and trigonal Te.", "Our list of phases has no other structure of this formula, so none was compared."], "structure": {"cell": {"a": 4.227, "b": 6.231, "c": 4.609}, "sites": [["Sb", "1a", 0, 0, 0], ["Sb", "1b", 0, 0.5, 0.0289], ["Sb", "1c", 0.5, 0, 0.563], ["Te", "1d", 0.5, 0.5, 0.5304]], "relaxed_in": "r²SCAN+rVV10", "before_relaxation": {"source": "a calculated one from the Alexandria database", "space_group": "Pmm2", "cell": {"a": 4.307, "b": 6.365, "c": 4.553}, "sites": [["Sb", "1a", 0, 0, 0], ["Sb", "1b", 0, 0.5, 0.0248], ["Sb", "1c", 0.5, 0, 0.5538], ["Te", "1d", 0.5, 0.5, 0.5268]]}}, "values": {"formation_energy_eV_per_atom": 0.032, "energy_above_hull_meV_per_atom": 86, "cohesive_energy_eV_per_atom": 2.69, "band_gap_eV": 0.0, "states_at_fermi_level_per_eV_per_atom": 0.51, "unenhanced_sommerfeld_coefficient_mJ_per_K2_per_mol_of_atoms": 1.21, "density_g_per_cm3": 6.74, "volume_Å3_per_atom": 30.35, "magnetic_order": "none", "formation_energy_with_spin_orbit_eV_per_atom": 0.033, "band_gap_with_spin_orbit_eV": 0.0, "states_at_fermi_level_with_spin_orbit_per_eV_per_atom": 0.5, "dimensions_of_bonding": 3, "is_polar": true, "nearest_neighbours_Å": {"Sb–Sb": 2.92, "Sb–Te": 3.12}, "neighbours": {"Sb1": "6 Sb (2 at 2.92, 2 at 3.12 and 2 at 3.35 Å) [octahedron, uneven bonds, angles 78 to 94°]", "Sb2": "2 Sb at 3.12 Å and 4 Te (2 at 3.12 and 2 at 3.13 Å)", "Sb3": "4 Sb (2 at 2.92 and 2 at 3.35 Å) and 2 Te at 3.12 Å", "Te": "6 Sb (4 at 3.12 and 2 at 3.13 Å) [TeSb₆ octahedron, angles 85 to 95°]"}, "lowest_mixture_of_other_formulas": [{"formula": "Sb", "share_of_atoms": 0.528}, {"formula": "Sb8Te9", "space_group": "R-3m", "share_of_atoms": 0.472, "formation_energy_eV_per_atom": -0.115}], "energy_above_that_mixture_meV_per_atom": 86}, "notes_on_the_results": {"notes": ["Through its 4 Te, Sb2 shares edges with 4 Sb, and corners with 12 Sb (Sb–Te–Sb 88 to 180°). Through its 2 Te, Sb3 shares corners with 10 Sb (Sb–Te–Sb 88 to 174°).", "No lower state came from starting with parallel or opposed spins."], "on_the_method": {"known_error": "On compounds with a large volume per atom in our tests, it missed measured formation enthalpies by 0.06 eV per atom and volumes by 1.7% on average. Its competing phases and elements may have used any of our builds. Put on one zero, their energies agreed within 0.13 meV per atom in nine of ten, but about one magnetic run in fifty ended in another state."}}, "run_times": {"relaxation_and_ground_state": ["The learned potential PET-MAD, first guess at the structure, which DFT may not use (4 atoms): 9 s on 4 vCPUs (AMD EPYC).", "r²SCAN+rVV10 single point, 10 runs: from 9 s (4 atoms, 280 k-points, light settings) to 25 s (8 atoms, 140 k-points, spin-polarised, light settings) on 4 vCPUs (AMD EPYC), summing to 2.8 min.", "r²SCAN+rVV10 relaxation (4 atoms, 288 k-points, 7 steps): 31 s on 4 vCPUs (AMD EPYC).", "r²SCAN+rVV10 relaxation (4 atoms, 1,728 k-points, 8 steps): 25 s on 16 vCPUs (AMD EPYC).", "r²SCAN+rVV10 single point with band energies (4 atoms, 392 k-points, bands at 315 k-points): 9 s on 16 vCPUs (AMD EPYC).", "r²SCAN+rVV10 single point with density of states (4 atoms, 1,458 k-points): 17 s on 16 vCPUs (AMD EPYC).", "r²SCAN+rVV10+SOC single point with density of states (4 atoms, 1,458 k-points): 35 s on 16 vCPUs (AMD EPYC).", "Together these used 37 vCPU-minutes."]}}